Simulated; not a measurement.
{"formula": "C28H32O4S2", "space_group": "P-1", "property": "band gap", "method": {"name": "HSE06, without phonons or spin–orbit coupling, but for the values that name the coupling", "program": "dft", "known_error": ""}, "notes": ["Coordinates of k are in the reciprocal axes of the conventional cell."], "values": {"band_gap_eV": 1.83, "gap_type": "indirect", "valence_top_at": "zone-boundary point k = (0, 0, 0.5)", "conduction_bottom_at": "zone-boundary point k = (0, 0.5, −0.5)", "least_direct_gap_eV": 1.9, "least_direct_gap_at": "zone-boundary point k = (0, 0.5, 0)", "band_gap_with_spin_orbit_eV": 1.83}, "structure": {"cell": {"a": 5.986, "b": 6.898, "c": 14.555, "alpha": 92.18, "beta": 94.54, "gamma": 96.57}, "sites": [["C", "2i", 0.0027, 0.0535, 0.1634], ["C", "2i", -0.0007, 0.7295, 0.8138], ["C", "2i", 0.0548, 0.3932, 0.6429], ["C", "2i", 0.1441, 0.5547, 0.4071], ["C", "2i", 0.1733, 0.7784, 0.0887], ["C", "2i", 0.1841, 0.703, 0.7487], ["C", "2i", 0.1883, 0.9992, 0.1053], ["C", "2i", 0.1995, 0.5001, 0.7112], ["C", "2i", 0.2834, 0.6681, 0.4717], ["C", "2i", 0.3595, 0.7125, 0.0341], ["C", "2i", 0.3789, 0.2186, 0.6945], ["C", "2i", 0.3819, 0.3964, 0.7398], ["C", "2i", 0.3774, 0.2898, 0.4179], ["C", "2i", 0.4738, 0.5925, 0.5126], ["H", "2i", 0.0191, 0.9797, 0.2285], ["H", "2i", 0.0081, 0.7249, 0.0529], ["H", "2i", 0.0283, 0.6497, 0.8765], ["H", "2i", 0.1621, 0.0069, 0.8709], ["H", "2i", 0.165, 0.3317, 0.2196], ["H", "2i", 0.1608, 0.7978, 0.6911], ["H", "2i", 0.1799, 0.0699, 0.0391], ["H", "2i", 0.1753, 0.7105, 0.1557], ["H", "2i", 0.2532, 0.8159, 0.4896], ["H", "2i", 0.3479, 0.757, 0.785], ["H", "2i", 0.3535, 0.0535, 0.1408], ["H", "2i", 0.338, 0.5541, 0.0216], ["H", "2i", 0.3611, 0.779, 0.9671], ["H", "2i", 0.4979, 0.1126, 0.7015], ["H", "2i", 0.5126, 0.4544, 0.7926], ["H", "2i", 0.4744, 0.2462, 0.9291], ["O", "2i", 0.189, 0.3703, 0.3842], ["O", "2i", 0.4019, 0.1283, 0.3875], ["S", "2i", 0.151, 0.1716, 0.6158]], "relaxed_in": "r²SCAN+rVV10", "starting_structure": "a measured one from the Crystallography Open Database"}, "ground_state": {"method": "r²SCAN+rVV10", "program": "dft", "energy_above_hull_meV_per_atom": 144, "band_gap_eV": 1.37, "magnetic_order": "none"}, "notes_on_the_results": {"notes": ["Spin–orbit coupling doesn't change the gap in r²SCAN on this structure, and so is taken not to change HSE06's.", "The remaining notes are on the crystal's structure and ground state.", "Its volume ends 7% smaller than in the measured structure from which it began. The calculation leaves out thermal and zero-point expansion."]}, "run_times": {"this_property": ["HSE06 single point with band energies (66 atoms, 24 k-points, bands at 6 k-points): 71 s on 32 vCPUs (Intel Xeon).", "r²SCAN single point, 2 runs (66 atoms): 11 s (18 k-points) and 36 s (72 k-points) on 16 vCPUs (Intel Xeon).", "r²SCAN single point with band energies, 3 runs (66 atoms, 18 k-points): from 8 s (bands at 15 k-points) to 43 s (bands at 82 k-points) on 16 vCPUs, summing to 69 s.", "r²SCAN+SOC single point with band energies (66 atoms, 18 k-points, with a search for the band edges over many further k-points): 47 s on 16 vCPUs (Intel Xeon).", "Together these used 81 vCPU-minutes.", "Of these, the runs added for a study of the band edges with spin–orbit coupling (methods run: r²SCAN, r²SCAN+SOC) used 43 vCPU-minutes.", "A calculation may also rest on runs that weren't added for it."]}}